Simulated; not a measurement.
{"formula": "Y3Mg3CuGe2", "space_group": "P-62m", "property": "optical response and colour of a metal", "method": {"name": "r²SCAN", "program": "dft", "known_error": "In our tests on 21 metals, its reflectance near 633 nm missed the measured one by 4 percentage points in the median, but by 19 to 28 in copper, TiN and AuAl₂, and in an earlier test by 38 in VN."}, "notes": ["The spectrum is that of independent particles, without local fields or spin–orbit coupling. The free electrons' damping isn't calculated, but taken as 0.1 eV. The transitions between bands are smeared by 0.1 eV, and their lifetimes, which would smooth peaks and dips, are left out.", "A reflectance is a flat surface's at normal incidence, and the colour is that of its mirror reflection in daylight. They and ε are means over polarisations. The film is free-standing and has that mean ε, and the sunlight is AM1.5G. The sphere is far smaller than the wavelength, and a value for a range is a mean over photon energy.", "The lowest plasmon is taken as the first energy at which ε₁ rises through zero with an ε₂ under 2, or under 5 if that zero is sharp. The strongest peak of energy loss can lie far higher. Over 8 eV ε₁ often grazes zero, so the plasmon can be many eV wide, and another zero could have counted. Its energy hasn't been tested against measurement."], "values": {"unscreened_plasma_energy_of_free_electrons_eV": 1.51, "least_unscreened_plasma_energy_over_polarisations_eV": 1.07, "polarisation_of_plasmon_and_onset": "along c", "lowest_plasmon_eV": 14.18, "interband_onset_eV": null, "reflectance_percent": {"450 nm": 54, "550 nm": 55, "633 nm": 55, "650 nm": 55}, "permittivity_at_633_nm": {"ε1": 7.3, "ε2": 25}, "interband_ε2": {"0.5 eV": 17, "0.75 eV": 13, "1 eV": 29, "1.25 eV": 26, "1.5 eV": 25, "2 eV": 26, "3 eV": 12, "5 eV": 6.8}, "colour_CIELAB": {"L*": 79, "a*": 0, "b*": 0, "C*": 0}, "sunlight_absorbed_by_an_opaque_piece_percent": 46, "daylight_through_a_10_nm_film_percent": 19, "width_of_hyperbolic_range_eV": 0.29, "absorption_of_a_small_sphere_in_water_um2_per_um3": {"400 to 700 nm": 15, "700 to 1350 nm": 4.3}, "mean_interband_ε2_from_800_to_2500_nm": 22}, "structure": {"cell": {"a": 7.219, "c": 4.284}, "sites": [["Y", "3f", 0.4137, 0, 0], ["Mg", "3g", 0.7594, 0, 0.5], ["Cu", "1a", 0, 0, 0], ["Ge", "2d", "1/3", "2/3", 0.5]], "relaxed_in": "r²SCAN", "starting_structure": "a guess, made by putting other elements into another crystal's structure, and relaxing or resizing it with learned potentials"}, "ground_state": {"method": "r²SCAN", "program": "dft", "energy_above_hull_meV_per_atom": 0, "magnetic_order": "none"}, "notes_on_the_results": {"notes": ["The free electrons' plasma energy is 1.51 eV (1.1 across c and 2.1 along c). The plasmon is given for light polarised along c, where the crystal conducts best. That polarisation's ε₁ first rises through zero at 0.78 eV, but with an ε₂ of 10 that is too damped to count as a plasmon. The lowest zero that is sharp, or has little loss, is the plasmon at 14.18 eV.", "Up to 8 eV, the mean ε₂ of the transitions between bands has a local peak of 29 at 1.0 eV. For light polarised along c, the ε₂ of the transitions between bands is already over 1 at 0.3 eV, the lowest energy that is looked at, so no onset is given. A clear window, in which it stays under 1 just above the plasmon, is looked for only where the plasmon lies under 5 eV.", "At 633 nm, by axis, ε is 13 + 32i across c and −3.3 + 11i along c. Depending on the polarisation, it reflects 57% across c and 51% along c, a contrast of 6 points.", "The absorption of a small sphere of it in water has no strong, clear peak between 0.5 and 5 eV, but rises to 77 μm² per μm³ by 5 eV. The sphere's plasmon needs ε₁ near −3.5 and a small ε₂.", "From 0.42 eV to 0.71 eV the crystal is hyperbolic: ε₁ is negative for one polarisation and positive for another, and in both larger in size than ε₂. The loss matters least at 0.60 eV, where ε is 33 + 9.0i across c and −31 + 18i along c. Its lower end is set by the negative ε₁, and just beyond it ε is −80 + 83i along c. Its upper end is set by the negative ε₁, and just beyond it ε is −9.4 + 10i along c."]}, "run_times": {"this_property": ["r²SCAN single point with independent-particle optics (9 atoms, 360 k-points, 71 empty bands): 41 min on 4 vCPUs (AMD EPYC)."]}}